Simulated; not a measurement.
{"formula": "Ca2Pt4Zn3", "space_group": "Cmce", "property": "orbital make-up of the electronic states", "method": {"name": "r²SCAN, with Löwdin's projections of the states", "program": "our DFT code", "known_error": "In our tests on 61 crystals, our DFT code and VASP agreed within 0.05 eV on a centre and 1 point on a share nine times in ten, but another choice of orbitals often changes a share by 10 to 60% of itself, and typically moves a centre by 0.1 eV, or by 0.3 for an early metal's d and 0.7 for a metal's p."}, "notes": ["Our DFT code projects the states on free atoms' orbitals, made orthogonal by Löwdin's method, and our own script averages over energy, so counts and shares are approximate.", "A shell's centre is the mean energy of the middle 80% of its filled states, over all its element's atoms, and its marks are the means around their 10% and 90% points. Its count includes its share of the bonds, so a formally empty shell has one too.", "In our tests against measurement (in arXiv:1505.05245 and arXiv:2007.11150), r²SCAN put the d states of Zn and Cd 1.6 to 3.2 eV too high.", "Energies are from the Fermi level, and states are counted down to −12 eV, or −17 for Zn 3d. A shell may have gaps between its marks, so its centre is a mean and needn't be a level. Weight in a distant band can pull a mark far out, and the centre too.", "Densities of states are of both spins, and are converged to about 5%, except beside narrow peaks and in dips. Those at the Fermi level are averaged over about 0.1 eV, so beside a steep edge they take in its tail.", "The empty d shell of Ca is projected on for the shares, and not for the counts.", "The d shell of Ca is wide enough to take in part of the neighbours' states, so its weight at the Fermi level can be too high.", "These states are calculated without spin–orbit coupling, which would split Pt 5d."], "caution": "Some of these results are doubtful; see the notes after them.", "structure": {"cell": {"a": 5.581, "b": 15.348, "c": 7.394}, "sites": [["Ca", "8f", 0, 0.1031, 0.4063], ["Pt", "8e", 0.25, 0.4323, 0.25], ["Pt", "8f", 0, 0.1737, 0.0181], ["Zn", "4a", 0, 0, 0], ["Zn", "8e", 0.25, 0.2638, 0.25]], "relaxed_in": "r²SCAN", "starting_structure": "a calculated one from the Alexandria database"}, "values": {"filled_shells": {"Pt 5d": {"electrons_per_atom": 9.4, "centre_eV": -3.09, "lower_mark_eV": -5.1, "upper_mark_eV": -1.7}, "Zn 3d": {"electrons_per_atom": 10.0, "centre_eV": -7.25, "lower_mark_eV": -7.5, "upper_mark_eV": -6.5}}, "states_at_the_fermi_level_per_eV_per_atom": 0.32, "mean_states_per_eV_per_atom_in_ranges_from_the_fermi_level": {"−1.5 to 0 eV": 0.34, "−0.3 to 0 eV": 0.32, "0 to 0.3 eV": 0.3, "0 to 1.5 eV": 0.35}, "shares_at_the_fermi_level_percent": {"Pt 5d": 26, "Ca 3d": 16, "Zn 3d": 1, "the rest": 56}, "states_at_the_fermi_level_per_eV_per_atom_of_its_element": {"Ca 3d": 0.24, "Pt 5d": 0.19, "Zn 3d": 0.009}}, "ground_state": {"method": "r²SCAN", "program": "our DFT code", "energy_above_hull_meV_per_atom": 33, "magnetic_order": "none"}, "notes_on_the_results": {"notes": ["Within 1.5 eV of the Fermi level the density of states, per eV and atom and averaged over about 0.1 eV, is highest (0.81) at the lower end of that range. Within 1.5 eV of the Fermi level it is lowest (0.22) at −0.90 eV.", "The rest of the states lies in shells that aren't named, such as most elements' outer s, or in no orbital, as between the atoms. At the Fermi level it is so large that the named shells are a poor description. Most metals' empty p shells aren't projected on, so their neighbours' counts and shares take in part of that weight."]}, "run_times": {"this_property": ["Our DFT code, r²SCAN single point with density of states, 2 runs (18 atoms, 245 k-points, 1,521-point k-mesh for the density of states): 67 to 73 s each on 16 vCPUs (AMD EPYC).", "Of these, the runs added for the analysis of the shells (methods run: r²SCAN) used 18 vCPU-minutes.", "Of these, the runs added for the analysis of the Fermi level (methods run: r²SCAN) used 19 vCPU-minutes.", "A calculation may also rest on runs that weren't added for it."]}}